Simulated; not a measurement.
{"formula": "InGeTaO6", "space_group": "P-31c", "property": "elastic stiffness", "method": {"name": "r²SCAN, from the stresses under strains of about 1% with the atoms relaxed, at 0 K", "program": "dft", "known_error": "In our tests of r²SCAN on semiconductors and insulators without moments, the bulk modulus was typically 6% from the measured one (167 crystals), and the shear modulus 4%, mostly too high (57)."}, "notes": ["The constants are the independent ones, in Voigt's notation, with x along a and y in the plane of a and b.", "The first three moduli are a polycrystal's, as Hill's means of Reuss's and Voigt's bounds, and they give the sound speeds and the Debye temperature. The hydrostatic bulk modulus is a single crystal's, in the limit of zero pressure. The minimum conductivity is Cahill's estimate of what vibrations alone would carry in the same solid fully disordered, at high temperature, and isn't the crystal's.", "An elastically stable crystal can still have unstable vibrations.", "The values leave out spin–orbit coupling.", "The remaining notes are on the crystal's structure and ground state.", "In a wide-gap oxide of Ti, V, Nb, Ta, Mo or W, the gap in r²SCAN is typically 0 to 15% below the measured edge of absorption, by our tests."], "structure": {"cell": {"a": 5.074, "c": 9.168}, "sites": [["In", "2b", 0, 0, 0], ["Ge", "2c", "1/3", "2/3", 0.25], ["Ta", "2d", "2/3", "1/3", 0.25], ["O", "12i", 0.0131, 0.3636, 0.1361]], "relaxed_in": "r²SCAN", "starting_structure": "a calculated one from the Alexandria database"}, "values": {"bulk_modulus_GPa": 187, "shear_modulus_GPa": 85.4, "young_modulus_GPa": 222, "poisson_ratio": 0.3, "elastically_stable": true, "elastic_constants_GPa": {"C11": 358, "C12": 164, "C13": 119, "C33": 226, "C44": 78.7, "C15": 7.5}, "density_g_per_cm3": 7.55, "hydrostatic_bulk_modulus_GPa": 180, "bulk_modulus_bounds_GPa": [180, 194], "shear_modulus_bounds_GPa": [84.1, 86.7], "universal_anisotropy_index": 0.23, "bulk_over_shear_modulus": 2.19, "young_moduli_along_x_y_z_GPa": [259, 259, 171], "linear_compressibilities_along_x_y_z_per_TPa": [1.19, 1.19, 3.17], "longitudinal_sound_speed_km_per_s": 6.32, "transverse_sound_speed_km_per_s": 3.36, "mean_sound_speed_km_per_s": 3.76, "debye_temperature_K": 498, "minimum_lattice_thermal_conductivity_W_per_m_K": 1.4}, "ground_state": {"method": "r²SCAN", "program": "dft", "energy_above_hull_meV_per_atom": 75, "magnetic_order": "none"}, "run_times": {"this_property": ["r²SCAN relaxation in a fixed cell for the elastic constants, 5 runs (18 atoms, 144 k-points): from 8 s (1 step) to 33 s (5 steps) on 16 vCPUs (Intel Xeon), summing to 1.8 min."]}}